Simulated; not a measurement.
{"formula": "BaPdZn6", "space_group": "P4/mmm", "property": "plasma frequency and Fermi velocity", "method": {"name": "r²SCAN", "program": "The DFT code and BoltzTraP2 26.3.1", "known_error": "In our tests on 28 metals, its plasma frequencies missed the measured ones by 13% in the median and were mostly too high, most of all in the magnets Fe and FeSn, at 1.7 and 2.6 times the measured."}, "notes": ["BoltzTraP2 interpolated the bands from 792 irreducible k-points. The sums over the Fermi surface are at 300 K, without spin–orbit coupling. The plasma frequency is Drude's, unscreened. All electrons are taken to have one mean free path λ, which isn't calculated. Correlations that make electrons heavier are left out."], "structure": {"cell": {"a": 4.437, "c": 8.083}, "sites": [["Ba", "1a", 0, 0, 0], ["Pd", "1b", 0, 0, 0.5], ["Zn", "2h", 0.5, 0.5, 0.1712], ["Zn", "4i", 0, 0.5, 0.3381]], "relaxed_in": "r²SCAN", "starting_structure": "a calculated one from the Alexandria database"}, "values": {"plasma_frequency_eV": 5.08, "rms_fermi_velocity_1e5_m_per_s": 6.5, "resistivity_times_mean_free_path_1e-16_ohm_m2": 13.4, "lowest_plasma_frequency_eV": 3.96, "highest_plasma_frequency_eV": 5.56, "resistivity_times_mean_free_path_along_best_axis_1e-16_ohm_m2": 11.2, "resistivity_times_mean_free_path_along_worst_axis_1e-16_ohm_m2": 22.0}, "ground_state": {"method": "r²SCAN", "program": "dft", "energy_above_hull_meV_per_atom": 131, "magnetic_order": "none"}, "notes_on_the_results": {"notes": ["The plasma frequency is 5.56 eV in the ab plane and 3.96 along c, with a root mean square of 5.08. On their own k-mesh, these sums have 0.47 states per eV and atom at the Fermi level.", "The resistivity times λ is 11.2 × 10⁻¹⁶ Ω m² in the ab plane and 22.0 along c, with a harmonic mean of 13.4."]}, "run_times": {"this_property": ["r²SCAN single point with band energies, 2 runs (8 atoms, 294 k-points): 28 s (bands at 60 k-points) and 28 s (bands at 135 k-points) on 4 vCPUs (Intel Xeon).", "r²SCAN single point with band energies, 5 runs (8 atoms, 294 k-points): from 10 s (bands at 320 k-points) to 29 s (bands at 792 k-points) on 16 vCPUs, summing to 89 s.", "BoltzTraP2, band interpolation and Boltzmann transport, 4 runs (8 atoms, 8 bands): from 9 s (60 irreducible k-points) to 16 s (324 irreducible k-points) on 4 vCPUs (AMD EPYC), summing to 51 s.", "Together these used 31 vCPU-minutes."]}}